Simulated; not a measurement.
{"formula": "Ti6Zn2CN", "space_group": "Fm-3m", "property": "relaxed structure and formation energy", "method": {"name": "r²SCAN", "program": "dft", "known_error": "On alloys and other crystals with few anions or none in our tests, it missed measured formation enthalpies by 0.05 eV per atom and volumes by 1.5% on average. Its competing phases and elements may have used one too. Put on one zero, their energies agreed within 0.13 meV per atom in nine of ten, but about one magnetic run in fifty ended in another state."}, "notes": ["A learned potential took the relaxation's first steps, and DFT finished it. No distortion of lower symmetry was looked for, except any that an order of spins or orbitals brings, so the crystal may be unstable against one.", "The hull is built from a list of measured and predicted phases of these elements, in the same method. Most of those were relaxed by a learned potential and then loosely by DFT, which in a few left the potential's cell as it was.", "In our tests the cohesive energies of 22 transition metals missed by 0.4 eV per atom on average, and a compound carries its elements' errors in proportion.", "The states at the Fermi level are averaged over about 0.1 eV.", "Our list of phases has no other structure of this formula, so none was compared."], "caution": "Some of these results are doubtful; see the notes after them.", "values": {"formation_energy_eV_per_atom": -0.777, "energy_above_hull_meV_per_atom": 11, "cohesive_energy_eV_per_atom": 5.12, "band_gap_eV": 0.0, "states_at_fermi_level_per_eV_per_atom": 0.64, "unenhanced_sommerfeld_coefficient_mJ_per_K2_per_mol_of_atoms": 1.52, "density_g_per_cm3": 5.28, "volume_Å3_per_atom": 13.96, "magnetic_order": "ferromagnetic", "kind_of_order_is_decided_in_this_method": false, "net_moment_μB_per_formula_unit": 0.55, "dimensions_of_bonding": 3, "is_polar": false, "nearest_neighbours_Å": {"Ti–N": 2.05, "Ti–C": 2.06, "Ti–Zn": 2.91}, "neighbours": {"Ti": "1 N at 2.05 Å, 1 C at 2.06 Å (N–Ti–C 180°), 8 Ti (4 at 2.90 and 4 at 2.92 Å) and 4 Zn at 2.91 Å", "Zn": "12 Ti at 2.91 Å [cuboctahedron]", "C": "6 Ti at 2.06 Å [CTi₆ octahedron]", "N": "6 Ti at 2.05 Å [NTi₆ octahedron]"}, "lowest_mixture_of_other_formulas": [{"formula": "Ti3ZnC", "space_group": "Cmcm", "share_of_atoms": 0.5, "formation_energy_eV_per_atom": -0.571, "structure_is_by_analogy": true}, {"formula": "Ti3ZnN", "space_group": "Cmcm", "share_of_atoms": 0.5, "formation_energy_eV_per_atom": -1.005, "structure_is_from": "the Materials Project"}], "energy_above_that_mixture_meV_per_atom": 11}, "structure": {"cell": {"a": 8.234}, "sites": [["Ti", "24e", 0.2506, 0, 0], ["Zn", "8c", 0.25, 0.25, 0.25], ["C", "4a", 0, 0, 0], ["N", "4b", 0.5, 0.5, 0.5]], "relaxed_in": "r²SCAN", "before_relaxation": {"source": "a calculated one from the Alexandria database", "space_group": "Fm-3m", "cell": {"a": 8.279}, "sites": [["Ti", "24e", 0.2505, 0, 0], ["Zn", "8c", 0.25, 0.25, 0.25], ["C", "4a", 0, 0, 0], ["N", "4b", 0.5, 0.5, 0.5]]}}, "notes_on_the_results": {"notes": ["The formation energy is relative to ω-Ti (lower in r²SCAN than its usual form), hcp Zn, graphite and N₂ molecules.", "The magnetic order is undecided, since the lowest states are too close to rank with confidence. DFT often gives a metal weak moments that the real one lacks, so this one's may not be real."]}, "run_times": {"relaxation_and_ground_state": ["The learned potential PET-MAD, first guess at the structure, which DFT may not use (10 atoms): 16 s on 4 vCPUs (AMD EPYC).", "r²SCAN single point, 13 runs: from 6 s (10 atoms, 6×6×6 k-mesh, light settings) to 29 s (10 atoms, 6×6×6 k-mesh, spin-polarised, light settings) on 4 vCPUs (AMD EPYC), summing to 3.2 min.", "r²SCAN relaxation, 2 runs (10 atoms, 7×7×7 k-mesh, spin-polarised, 5 steps): 10 s each on 16 vCPUs (AMD EPYC).", "r²SCAN single point with band energies (10 atoms, 9×9×9 k-mesh, bands at 68 k-points, spin-polarised): 9 s on 16 vCPUs (AMD EPYC).", "Together these used 22 vCPU-minutes."]}}